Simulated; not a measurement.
{"formula": "ZrTiSi", "space_group": "P4/nmm", "property": "relaxed structure and formation energy", "method": {"name": "r²SCAN", "program": "dft", "known_error": "On alloys and other crystals with few anions or none in our tests, it missed measured formation enthalpies by 0.05 eV per atom and volumes by 1.5% on average. Its competing phases and elements may have used any of our builds. Put on one zero, their energies agreed within 0.13 meV per atom in nine of ten, but about one magnetic run in fifty ended in another state."}, "notes": ["A learned potential took the relaxation's first steps, and DFT finished it. No distortion of lower symmetry was looked for, except any that an order of spins or orbitals brings, so the crystal may be unstable against one.", "The hull is built from a list of measured and predicted phases of these elements, in the same method. Most of those were relaxed by a learned potential and then loosely by DFT, which in a few left the potential's cell as it was.", "In our tests the cohesive energies of 22 transition metals missed by 0.4 eV per atom on average, and a compound carries its elements' errors in proportion.", "The states at the Fermi level are averaged over about 0.1 eV.", "The formation energy is relative to ω-Zr (lower in r²SCAN than its usual form), ω-Ti (lower in r²SCAN than its usual form) and diamond Si.", "r²SCAN can give a metal moments that are too large, or that the real one lacks, and can choose the wrong order."], "caution": "Some of these results are doubtful; see the notes after them.", "values": {"formation_energy_eV_per_atom": -0.833, "energy_above_hull_meV_per_atom": 9, "cohesive_energy_eV_per_atom": 5.85, "band_gap_eV": 0.0, "states_at_fermi_level_per_eV_per_atom": 0.47, "unenhanced_sommerfeld_coefficient_mJ_per_K2_per_mol_of_atoms": 1.11, "density_g_per_cm3": 5.22, "volume_Å3_per_atom": 17.72, "magnetic_order": "antiferromagnetic", "kind_of_order_is_decided_in_this_method": false, "net_moment_μB_per_formula_unit": 0.0, "dimensions_of_bonding": 3, "is_polar": false, "nearest_neighbours_Å": {"Ti–Si": 2.69, "Zr–Si": 2.79}, "neighbours": {"Zr": "5 Si (4 at 2.79 and 1 at 2.82 Å), 4 Ti at 3.25 Å and 4 Zr at 3.40 Å", "Ti": "4 Si at 2.69 Å, 4 Ti at 2.69 Å and 4 Zr at 3.25 Å [distorted cuboctahedron]", "Si": "4 Ti at 2.69 Å and 5 Zr (4 at 2.79 and 1 at 2.82 Å)"}, "shortest_distances_of_other_pairs_Å": {"Si–Si": 3.8}, "lowest_mixture_of_other_formulas": [{"formula": "Zr3Ti2Si3", "space_group": "P6_3/mcm", "share_of_atoms": 0.889, "formation_energy_eV_per_atom": -0.894, "structure_is_from": "the Materials Project"}, {"formula": "Ti", "share_of_atoms": 0.111}], "energy_above_that_mixture_meV_per_atom": -38}, "structure": {"origin_choice": 2, "cell": {"a": 3.8, "c": 7.361}, "sites": [["Zr", "2c", 0.25, 0.25, 0.3588], ["Ti", "2a", 0.75, 0.25, 0], ["Si", "2c", 0.25, 0.25, 0.7422]], "relaxed_in": "r²SCAN", "before_relaxation": {"source": "a calculated one from the Open Quantum Materials Database", "space_group": "P4/nmm", "origin_choice": 2, "cell": {"a": 3.788, "c": 7.363}, "sites": [["Zr", "2c", 0.25, 0.25, 0.3581], ["Ti", "2a", 0.75, 0.25, 0], ["Si", "2c", 0.25, 0.25, 0.7421]]}}, "notes_on_the_results": {"notes": ["The crystal lies 9 meV per atom above another structure of this formula, one from OQMD in space group P-62m. That structure has a formation energy of −0.842 eV per atom and 17.6 Å³ per atom, and is listed with 9 atoms in its primitive cell. On its own mesh of k-points, that structure's gap is zero in r²SCAN.", "The magnetic order is undecided, since the lowest states are too close to rank with confidence.", "In its magnetic order, a distortion strains the crystal by up to 0.4% and shifts atoms by up to 0.01 Å, which is averaged out in the structure that is given."]}, "run_times": {"relaxation_and_ground_state": ["The learned potential PET-MAD, first guess at the structure, which DFT may not use (6 atoms): 14 s on 4 vCPUs (Intel Xeon).", "r²SCAN single point, 8 runs: from 6 s (6 atoms, 400 k-points, light settings) to 20 s (6 atoms, 1,024 k-points, spin-polarised) on 4 vCPUs (AMD EPYC), summing to 1.7 min.", "r²SCAN single point, 8 runs (spin-polarised): from 7 s (12 atoms, 200 k-points, light settings) to 48 s (24 atoms, 256 k-points) on 16 vCPUs (AMD EPYC), summing to 2.3 min.", "r²SCAN relaxation, 2 runs (spin-polarised): 9 s (6 atoms, 384 k-points, 6 steps) and 52 s (24 atoms, 96 k-points, 5 steps) on 16 vCPUs (AMD EPYC).", "r²SCAN single point, 2 runs (spin-polarised, light settings): 32 s (12 atoms, 200 k-points) and 52 s (6 atoms, 400 k-points) on 4 vCPUs (AMD EPYC).", "r²SCAN single point with band energies (24 atoms, 256 k-points, bands at 129 k-points, spin-polarised): 87 s on 16 vCPUs (AMD EPYC).", "Together these used 90 vCPU-minutes."]}}